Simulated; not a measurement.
{"property": "binding energies and charge levels of a defect pair", "host": "silicon", "formula": "Si", "space_group": "Fd-3m", "defect": "Te on a site of Si next to a vacancy of Si", "symbol": "Te_Si–v_Si", "method": "The defects' values and the gaps are calculated by DFT, and not measured. The main ones are the hybrid HSE06's, with r²SCAN's beside them where those were obtained. The program is the DFT code, a plane-wave PAW code, at 420 eV, with one mean-value k-point in each supercell. In every functional the cell is held at r²SCAN's lattice, and the host's sites and the distances between them are r²SCAN's. At each charge r²SCAN relaxed many starts in the small cell (sites, bonds made or broken, spins and random moves), and the best of those in the main cell. HSE06 then relaxed the best few at the charges that might be stable, with further starts where a carrier might settle on one atom. In the main cell the lowest states' energies add r²SCAN's change from that k-point to a 2×2×2 mesh. Charged cells have Kumagai and Oba's correction (Phys. Rev. B 89, 195205), by our own code, with the static permittivity. Band edges are the perfect crystal's in the same functional, a hybrid's from a coarse mesh plus r²SCAN's change to a fine one, and they aren't shifted to the measured gap. As a check of the size, r²SCAN's lowest structures were relaxed again in the large cell. There is no spin–orbit coupling, dispersion term or vibrational energy. Each run's spin is collinear and fixed. Open shells with no net spin were tried only on dangling bonds in a covalent crystal, or where some moments had turned over by themselves. Holes on separate anions were mostly tried only with parallel spins, so their net spin is undecided.", "known_error": "Against 60 measured levels of pairs, most of them in Si and none a deep one in an oxide, this method's HSE06 missed by 0.09 eV on average and by at most 0.42, so close levels or spins may be in the wrong order, and 14 of the 60 came out metastable or at or beyond a band's edge. Against 18 measured binding energies HSE06 missed by 0.21 eV on average and by at most 0.74, nearly always binding too strongly. Other functionals' values weren't checked against measurements. Levels in wide-gap oxides and nitrides are probably less sure, since they move with the share of exact exchange. The large cell moved about 95% of r²SCAN's levels and bindings by 0.09 eV or less, though it tends to move a layered host's further. Searching 61 defects again, with three times the random moves, found a lower state in HSE06 for 5 of them, by 0.2 to 0.5 eV, and at 7 of 183 stable charges.", "definitions": "The two parts are nearest neighbours of their kinds of site, and an interstitial lies beside its partner or on an atom beside it. A binding energy is the separate parts' energy less the pair's, so it's positive where they attract. At a fixed charge the parts share it in the cheapest way that their counted states allow, which may leave a hole (h⁺) or an electron (e⁻) to the crystal. At a given Fermi level each has its own stable charge, and electrons come and go at that level. A neutral defect is the lowest of its neutral state and its charged ones with their carriers given to the crystal, at the band's edge or self-trapped. Each charge has the lowest sites, shape and spin that were found for it, so a level may join states on unlike sites. Levels are thermodynamic. Stable charges, structures and unlabelled values are HSE06's. A level at or just beyond an edge is of a localised state, and may lie inside the real gap, above all where HSE06's is too narrow. Another functional's values are for the same charges, from its own valence band, and may lie outside its own gap. They're left out where no such state was obtained in it, or its lowest isn't counted. A state isn't counted if a carrier has over 30% of its weight spread on the far half of the atoms, so shallow, hydrogen-like levels are missing, and such a donor or acceptor shows as charged across the gap. Nor is one in which the host breaks down at an extreme charge, by joining its anions with more holes than the parts bring or by further atoms leaving their sites, though most that have a milder charge's shape do count, as do most pairs with v_O at +2. Such states weren't searched in full. A state's energy is its cell's less the perfect cell's, with its electrons exchanged at the valence band's top and no reservoir for its atoms. Its nearest atoms are in Å from its middle. An atom's moment is the spin in its share of the cell, which can be a neighbour's dangling bond's. A small v is a vacancy.", "notes_with_values_in_HSE06_unless_they_name_another_method": ["Some of these results are doubtful; see the notes after them."], "band_gap_eV": {"HSE06": 1.14, "r2SCAN": 0.77}, "binding_energies": {"at_fixed_charge": [{"reaction": "Te_Si(+2) + v_Si(-1) → Te_Si–v_Si(+1)", "binding_eV": {"HSE06": 2.54, "r2SCAN": 2.53, "r2SCAN_in_the_large_cell": 2.55}}, {"reaction": "Te_Si(+1) + v_Si(-1) → Te_Si–v_Si(0)", "binding_eV": {"HSE06": 2.77, "r2SCAN": 2.65, "r2SCAN_in_the_large_cell": 2.65}}, {"reaction": "Te_Si(+1) + v_Si(-2) → Te_Si–v_Si(-1)", "binding_eV": {"HSE06": 2.81, "r2SCAN": 2.74, "r2SCAN_in_the_large_cell": 2.68}}, {"reaction": "Te_Si(0) + v_Si(-2) → Te_Si–v_Si(-2)", "binding_eV": {"HSE06": 2.77, "r2SCAN": 2.68, "r2SCAN_in_the_large_cell": 2.64}}], "by_fermi_level_in_HSE06": [{"fermi_level": "the valence band's top", "reaction": "Te_Si(+2) + v_Si(+2) + 3 e⁻ → Te_Si–v_Si(+1)", "binding_eV": {"HSE06": 1.59}}, {"fermi_level": "mid-gap", "reaction": "Te_Si(+2) + v_Si(0) + 2 e⁻ → Te_Si–v_Si(0)", "binding_eV": {"HSE06": 2.46}}, {"fermi_level": "the conduction band's bottom", "reaction": "Te_Si(0) + v_Si(-2) → Te_Si–v_Si(-2)", "binding_eV": {"HSE06": 2.77}}], "between_neutral_defects_in_HSE06": {"binding_eV": {"HSE06": 3.06}, "with_their_carriers_in_the_crystal": []}}, "stable_charges_in_HSE06": [1, 0, -1, -2], "charge_transition_levels": [{"transition": "(+1/0)", "above_valence_band_eV": {"HSE06": 0.51, "r2SCAN": 0.28, "r2SCAN_in_the_large_cell": 0.3}, "below_conduction_band_in_HSE06_eV": 0.64}, {"transition": "(0/-1)", "above_valence_band_eV": {"HSE06": 0.94, "r2SCAN": 0.7, "r2SCAN_in_the_large_cell": 0.72}, "below_conduction_band_in_HSE06_eV": 0.2}, {"transition": "(-1/-2)", "above_valence_band_eV": {"HSE06": 1.05, "r2SCAN": 0.74, "r2SCAN_in_the_large_cell": 0.7}, "below_conduction_band_in_HSE06_eV": 0.09}], "levels_at_or_just_beyond_an_edge_in_HSE06": [{"transition": "(+2/+1)", "above_valence_band_eV": {"HSE06": -0.03, "r2SCAN": -0.13, "r2SCAN_in_the_large_cell": -0.07}, "below_conduction_band_in_HSE06_eV": 1.17}], "parts_alone": {"Te_Si": {"stable_charges_in_HSE06": [2, 1, 0], "charge_transition_levels": [{"transition": "(+2/+1)", "above_valence_band_eV": {"HSE06": 0.74, "r2SCAN": 0.4, "r2SCAN_in_the_large_cell": 0.4}, "below_conduction_band_in_HSE06_eV": 0.41}, {"transition": "(+1/0)", "above_valence_band_eV": {"HSE06": 1.01, "r2SCAN": 0.68, "r2SCAN_in_the_large_cell": 0.66}, "below_conduction_band_in_HSE06_eV": 0.13}]}, "v_Si": {"stable_charges_in_HSE06": [2, 1, 0, -1, -2], "charge_transition_levels": [{"transition": "(+2/+1)", "above_valence_band_eV": {"HSE06": 0.09, "r2SCAN": -0.12, "r2SCAN_in_the_large_cell": -0.12}, "below_conduction_band_in_HSE06_eV": 1.05}, {"transition": "(+1/0)", "above_valence_band_eV": {"HSE06": 0.15, "r2SCAN": 0.06, "r2SCAN_in_the_large_cell": 0.08}, "below_conduction_band_in_HSE06_eV": 1.0}, {"transition": "(0/-1)", "above_valence_band_eV": {"HSE06": 0.71, "r2SCAN": 0.46, "r2SCAN_in_the_large_cell": 0.48}, "below_conduction_band_in_HSE06_eV": 0.43}, {"transition": "(-1/-2)", "above_valence_band_eV": {"HSE06": 0.99, "r2SCAN": 0.79, "r2SCAN_in_the_large_cell": 0.75}, "below_conduction_band_in_HSE06_eV": 0.16}]}}, "states": [{"method": "HSE06, with r²SCAN's change to the finer mesh in its energy", "charge": 3, "stable_for_fermi_levels_eV": null, "net_spin_μB": 1, "structure": "One Te lies 0.30 Å from a 4-fold site of Si, with 3 Si at 2.62 Å. A 4-fold site of Si is empty, 2.06 Å from the Te. Its largest moments, in μB, are 0.26 on Si, 0.25 on Si and 0.25 on Si.", "energy_eV": {"HSE06": -5708.168}, "of_which_Kumagai_Oba_correction_eV": 0.846}, {"method": "HSE06, with r²SCAN's change to the finer mesh in its energy", "charge": 2, "stable_for_fermi_levels_eV": null, "net_spin_μB": 0, "structure": "One Te lies on a 4-fold site of Si, with 3 Si at 2.60 Å. A 4-fold site of Si is empty, 2.17 Å from the Te.", "energy_eV": {"HSE06": -5708.694}, "of_which_Kumagai_Oba_correction_eV": 0.37}, {"method": "HSE06, with r²SCAN's change to the finer mesh in its energy", "charge": 1, "stable_for_fermi_levels_eV": [0.0, 0.51], "net_spin_μB": 1, "structure": "One Te lies on a 4-fold site of Si, with 3 Si at 2.59 to 2.60 Å. A 4-fold site of Si is empty, 2.17 Å from the Te. Its largest moments, in μB, are 0.53 on Si.", "energy_eV": {"HSE06": -5708.719}, "of_which_Kumagai_Oba_correction_eV": 0.099, "nearest_atoms": ["Te -0.62 -0.62 0.64", "Si -0.42 1.72 -2.03", "Si 1.72 -0.41 -2.03", "Si 2.02 2.02 0.74", "Si 0.68 -2.21 2.22", "Si -2.21 0.68 2.21", "Si -2.20 -2.20 -0.70"], "next_state_found": {"method": "HSE06, with r²SCAN's change to the finer mesh in its energy", "higher_by_eV": {"HSE06": 0.07}, "net_spin_μB": 1, "structure": "One Te lies on a 4-fold site of Si, with 3 Si at 2.60 Å. A 4-fold site of Si is empty, 2.14 Å from the Te. Its largest moments, in μB, are 0.39 on Si, 0.39 on Si and -0.19 on Si."}}, {"method": "HSE06, with r²SCAN's change to the finer mesh in its energy", "charge": 0, "stable_for_fermi_levels_eV": [0.51, 0.94], "net_spin_μB": 2, "structure": "One Te lies on a 4-fold site of Si, with 3 Si at 2.60 to 2.61 Å. A 4-fold site of Si is empty, 2.07 Å from the Te. Its largest moments, in μB, are 0.36 on Si, 0.36 on Si and 0.36 on Si.", "energy_eV": {"HSE06": -5708.211}, "of_which_Kumagai_Oba_correction_eV": 0, "nearest_atoms": ["Te -0.60 -0.60 0.60", "Si 1.88 1.88 0.61", "Si -0.62 1.88 -1.88", "Si 1.88 -0.62 -1.88", "Si -2.21 -2.21 -0.66", "Si -2.21 0.66 2.21", "Si 0.66 -2.21 2.21"], "next_state_found": {"method": "HSE06, with r²SCAN's change to the finer mesh in its energy", "higher_by_eV": {"HSE06": 0.06}, "net_spin_μB": 0, "structure": "One Te lies on a 4-fold site of Si, with 3 Si at 2.59 to 2.60 Å. A 4-fold site of Si is empty, 2.16 Å from the Te."}}, {"method": "HSE06, with r²SCAN's change to the finer mesh in its energy", "charge": -1, "stable_for_fermi_levels_eV": [0.94, 1.05], "net_spin_μB": 1, "structure": "One Te lies 0.46 Å from a 4-fold site of Si, with 6 Si at 2.63 to 3.31 Å. A 4-fold site of Si is empty, 1.90 Å from the Te. Its largest moments, in μB, are 0.25 on Si and 0.23 on Si.", "energy_eV": {"HSE06": -5707.267}, "of_which_Kumagai_Oba_correction_eV": 0.094, "nearest_atoms": ["Te -0.54 -0.54 0.56", "Si -0.63 1.70 -1.86", "Si 1.71 -0.63 -1.86", "Si 1.75 1.74 0.70", "Si -2.22 0.60 2.22", "Si 0.60 -2.22 2.22", "Si -2.23 -2.23 -0.60"], "next_state_found": {"method": "HSE06, with r²SCAN's change to the finer mesh in its energy", "higher_by_eV": {"HSE06": 0.23}, "net_spin_μB": 1, "structure": "One Te lies between the sites, with 6 Si at 2.86 to 2.92 Å. A 4-fold site of Si is empty, 1.19 Å from the Te. A 4-fold site of Si is empty, 1.17 Å from the Te. The two empty sites are 2.36 Å apart. Its largest moments, in μB, are 0.24 on Si and 0.23 on Si."}}, {"method": "HSE06, with r²SCAN's change to the finer mesh in its energy", "charge": -2, "stable_for_fermi_levels_eV": [1.05, 1.14], "net_spin_μB": 0, "structure": "One Te lies between the sites, with 6 Si at 2.85 Å. A 4-fold site of Si is empty, 1.18 Å from the Te. A 4-fold site of Si is empty, 1.18 Å from the Te. The two empty sites are 2.36 Å apart.", "energy_eV": {"HSE06": -5706.215}, "of_which_Kumagai_Oba_correction_eV": 0.38, "nearest_atoms": ["Te 0.00 0.00 0.00", "Si -1.95 0.68 1.95", "Si 0.68 -1.95 1.96", "Si -1.95 -1.95 -0.68", "Si 1.95 -0.68 -1.95", "Si 1.96 1.96 0.68", "Si -0.68 1.95 -1.95"]}], "search": {"charges_tried": [-4, -3, -2, -1, 0, 1, 2, 3, 4], "r2SCAN_relaxations_in_the_small_cell": 462, "r2SCAN_relaxations_in_the_main_cell": 79, "HSE06_relaxations": 23}, "host_crystal": {"lattice": "relaxed in r²SCAN", "primitive_cell_Å": ["0.0000 2.7221 -2.7221", "-2.7221 -2.7221 0.0000", "0.0000 2.7221 2.7221"], "atoms_Å": ["Si -2.0415 0.6805 -2.0416", "Si -0.6805 2.0416 2.0416"], "static_permittivity_in_r2SCAN_xx_yy_zz": [11.7, 11.7, 11.7], "supercells": {"small": {"atoms": 64, "nearest_image_Å": 10.9}, "main": {"atoms": 216, "nearest_image_Å": 16.3, "matrix": [[-3, -6, -3], [-3, 0, 3], [-3, 0, -3]], "k_point": [0.23, -0.23, -0.25]}, "large": {"atoms": 512, "nearest_image_Å": 21.8}}}, "notes_on_the_results": {"notes_with_values_in_HSE06_unless_they_name_another_method": ["Te_Si–v_Si(0) has another spin within 0.1 eV, so its spin is undecided.", "v_Si(0) has another spin within 0.1 eV, so its spin is undecided.", "v_Si(-1) has another spin within 0.1 eV, so its spin is undecided.", "v_Si(-2) has more of the host's atoms off their sites than at 0, so its further carriers may be held by the rearranged host as much as by the defect."]}, "run_times": ["search of many r²SCAN relaxations, four at a time, in the small cell, 14 runs (63 to 64 atoms): 425 to 981 s each on 16 vCPUs (AMD EPYC).", "r²SCAN relaxation, in the main cell, 83 runs: 70 to 746 s each on 8 vCPUs (AMD EPYC, Intel Xeon).", "HSE06 band edges, in the primitive cell (2 atoms): 7 s on 32 vCPUs (AMD EPYC).", "r²SCAN band edges, in the primitive cell, 2 runs (2 atoms): 6 to 14 s each on 32 vCPUs (AMD EPYC).", "HSE06 relaxation, in the main cell, 24 runs: 7 to 39 s each on one H100.", "r²SCAN single point, in the main cell on 2×2×2 k-points, 23 runs: 87 to 340 s each on 16 vCPUs (AMD EPYC).", "r²SCAN single point, in the main cell, 9 runs: 49 to 277 s each on 8 vCPUs (AMD EPYC, Intel Xeon).", "r²SCAN relaxation, in the large cell: 113 s on 32 vCPUs (AMD EPYC).", "r²SCAN relaxation, in the large cell, 5 runs: 9 to 19 s each on one H100."]}